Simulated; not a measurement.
{"formula": "ZrCo2Ga5", "space_group": "I4/mmm", "property": "electric field gradients and quadrupole couplings", "method": {"name": "r²SCAN", "program": "dft", "known_error": "In our tests on 74 crystals, none a known magnet or with a U, 83 quadrupole couplings lay typically 10% from the measured ones, but small ones can be far off, and in four salts with nearly degenerate d orbitals Fe's Mössbauer splittings were mostly 1.6 to 3 times too large."}, "notes": ["The gradients are for atoms at rest. Vzz is the tensor's principal value of largest size. A coupling is the size of eQVzz/h, for the isotope's tabulated quadrupole moment Q (Stone, IAEA, INDC(NDS)-0833, 2021). A site's number counts its element's sites in the structure's order.", "The gradients are those of the magnetic state, whose order, uneven filling of the orbitals or slight distortion can give a site a gradient or an asymmetry that the structure's symmetry forbids. Where it makes a site's atoms differ, the largest is given. An NQR line leaves out the hyperfine field of that order, which would split it.", "The remaining notes are on the crystal's structure and ground state.", "r²SCAN puts the magnetic metals Cr, Fe and Co too low in energy beside many of their compounds, so one that has been made can seem unstable, most of all where that element is among its competing phases."], "caution": "Some of these results are doubtful; see the notes after them.", "values": {"sites": {"Zr": {"Vzz_1e21_V_per_m2": 1.55, "asymmetry": 0.0, "isotope": "91Zr", "quadrupole_coupling_size_MHz": 6.59, "highest_NQR_line_MHz": 1.98}, "Co": {"Vzz_1e21_V_per_m2": -1.77, "asymmetry": 0.0, "isotope": "59Co", "quadrupole_coupling_size_MHz": 18.0, "highest_NQR_line_MHz": 3.86}, "Ga1": {"Vzz_1e21_V_per_m2": 10.3, "asymmetry": 0.0, "Vzz_axis": "along c", "isotope": "69Ga", "quadrupole_coupling_size_MHz": 42.5, "highest_NQR_line_MHz": 21.3}, "Ga2": {"Vzz_1e21_V_per_m2": 6.08, "asymmetry": 0.46, "Vzz_axis": "at right angles to c", "isotope": "69Ga", "quadrupole_coupling_size_MHz": 25.1, "highest_NQR_line_MHz": 13.0}}}, "structure": {"cell": {"a": 3.952, "c": 14.751}, "sites": [["Zr", "2a", 0, 0, 0], ["Co", "4e", 0, 0, 0.2374], ["Ga", "2b", 0, 0, 0.5], ["Ga", "8g", 0, 0.5, 0.1492]], "relaxed_in": "r²SCAN", "starting_structure": "a calculated one, made by putting other elements into a structure from the Materials Project or the Crystallography Open Database and relaxing it with the learned potential PET-OMat"}, "ground_state": {"method": "r²SCAN", "program": "dft", "energy_above_hull_meV_per_atom": 20, "magnetic_order": "ferromagnetic", "kind_of_order_is_decided_in_this_method": false}, "notes_on_the_results": {"notes": ["By Löwdin's projections, Ga1's p orbital along the axis of Vzz holds 0.54 electrons, and the two across it 0.75 each on average; Ga2's p orbital along the axis of Vzz holds 0.69 electrons, and the two across it 0.79 each on average. These counts move charge from anions to cations, so they compare only between sites with like neighbours, and to about 0.03 electron. In our tests such counts followed large changes of a gradient, but not always those of about 10%.", "At Zr and Co, a coarser mesh of k-points may change the gradient by up to a quarter, or by 0.04 × 10²¹ V/m² where it is small.", "The remaining notes are on the crystal's structure and ground state.", "The magnetic order is undecided, since the lowest states are too close to rank with confidence. DFT often gives a metal weak moments that the real one lacks, so this one's may not be real."]}, "run_times": {"this_property": ["r²SCAN single point with electric field gradients, 2 runs (8 atoms, spin-polarised): 49 s (1,728 k-points) and 64 s (3,456 k-points) on 16 vCPUs (AMD EPYC).", "r²SCAN single point (8 atoms, 1,152 k-points, spin-polarised): 40 s on 16 vCPUs (AMD EPYC).", "Together these used 41 vCPU-minutes."]}}